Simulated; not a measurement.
{"formula": "InAl7N8", "space_group": "Cm", "property": "a dopant's or impurity's charge states, levels and formation energy", "of": {"defect": "Hf on Al's site", "site": ["Al", "4b", 0.2497, 0.2528, 0.5039]}, "series": ["Guests on Al's site in InAl7N8 (Cm)", "Hf on Al's site in different crystals"], "results": {"r²SCAN": {"method": {"name": "r²SCAN supercell at one k-point, searched from several starting structures in PBEsol, corrected for its size, and set against HSE06's band edges, with the energies of the states that are stable or nearly so from a larger supercell of 128 atoms", "program": "VASP 6.6.1 for the supercells and the alignment of the band edges, and our DFT code for the host's permittivities, gap in HSE06 and competing phases, with our own scripts for the search, the relaxations and the size correction", "known_error": "As it's run here, against 33 measured levels of 4d and 5d metals on a site (21 in Si or Ge), this method was 0.18 eV off on average, or 14% of the gap (35% at worst), and mostly too high, where guessing mid-gap is 26% off. Any that it didn't find in the gap (5) count as at its edge. That passed our mark. As it's run here, 16 levels of single donors were 0.12 eV from measured ones on average, or 39% of their mean depth. It gave no value for 4 more, which may be the harder ones. The tests of the method as it's run here weren't blind: the calculation, and our rules for which values count, were refined after results on those cases had been seen, though nothing was fitted to them. With earlier builds and no larger supercell, a blind test missed our pass mark on 20 donors, whose depths were 0.15 eV from measured ones on average (75% of the mean depth). Formation energies were checked only for 8 interstitial 3d metals in Si, and were 0.43 eV (16%) from measured ones on average, and mostly too low.", "formation_energies": "They are VASP's, all raised by 0.08 eV, which is our DFT code's difference from it on single points at a charge of +1, each with its own elements. That is because VASP's PAW files here are lighter."}, "values": {"host_band_gap_in_HSE06_eV": 4.53, "stable_charges": [1, 0], "further_charges_may_be_stable": true, "transition_levels": [{"charges": "+1/0", "above_valence_band_eV": null, "below_conduction_band_eV": null}], "formation_energy_with_fermi_level_at_valence_band_top_eV": {"+1": -1.19, "0": null, "-1": 8.1}, "formation_energy_with_fermi_level_in_mid_gap_eV": 1.07, "growth_for_these_energies": {"chemical_potentials_from_elements_at_0_K_eV": {"Hf": -4.1, "Al": -3.06}, "in_equilibrium_with": ["the phases into which the crystal would decompose, in its place", "elemental In", "solid InN from the Materials Project", "solid AlN from the Materials Project", "solid Hf₃N₄ from the Materials Project"]}, "unpaired_electrons": {"+1": 0, "0": 1}}, "bader_charges": {"method": "Bader's partition of r²SCAN's density in our DFT code, on VASP's structures and spins, in units of e. They are usually much smaller than formal charges.", "by_the_cell's_charge": {"+1": {"guest": 2.33, "atom_that_it_replaces": 2.5, "nearest_neighbours": [{"element": "N", "count": 4, "mean_charge": -2.16, "in_the_perfect_crystal": -2.38}]}}}, "second_code": {"method": "Our DFT code repeated the stable states in r²SCAN as single points on VASP's structures and spins, with its own PAW files and its own energies of the elements. It then searched each for a lower electronic state, with the spin free and the atoms held. The structures, the band edges, any change in a larger supercell and any hydrogen-like estimate are taken from the first calculation, so those aren't checked. For a localised carrier only the closed shell at its structure was repeated, since its energy is taken from that.", "formation_energy_from_the_elements_in_mid_gap": {"VASP_eV": -0.05, "dft_eV": 0.03}, "search_by_charge": {"+1": "It found no state more than 0.05 eV lower."}}}, "HSE06": {"method": {"name": "HSE06 supercell at one k-point, with the atoms relaxed from where r²SCAN left them after a search in PBEsol, and corrected for its size, with r²SCAN's changes of energy in a larger supercell of 128 atoms", "program": "Our DFT code, after the semilocal runs in VASP 6.6.1, with our own scripts for the search, the relaxations and the size correction", "known_error": "As it's run here, against 33 measured levels of 4d and 5d metals on a site (21 in Si or Ge), this method was 0.12 eV off on average, or 10% of the gap (32% at worst), and mostly too high, where guessing mid-gap is 26% off. Any that it didn't find in the gap (6) count as at its edge. That passed our mark. As it's run here, 19 levels of single donors were 0.10 eV from measured ones on average, or 32% of their mean depth. It gave no value for 1 more, which may be the harder ones. The tests of the method as it's run here weren't blind: the calculation, and our rules for which values count, were refined after results on those cases had been seen, though nothing was fitted to them. With an earlier build of VASP, no larger supercell and the atoms held, a blind test missed our pass mark on 20 donors, whose depths were 0.13 eV from measured ones on average (59% of the mean depth)."}, "values": {"host_band_gap_eV": 4.54, "stable_charges": [1, 0], "further_charges_may_be_stable": true, "transition_levels": [{"charges": "+1/0", "above_valence_band_eV": 4.38, "below_conduction_band_eV": 0.16}], "capture_of_a_carrier": {"charge_before": 0, "captures": "hole", "zero_phonon_line_eV": 4.38, "relaxation_energy_eV": 0.98, "mean_phonon_energy_meV": 67, "huang_rhys_factor": 14.6, "classical_barrier_to_nonradiative_capture_eV": 2.97, "emission_peak_if_radiative_eV": 3.41, "emission_width_at_300_K_eV": 0.65}}}, "DD-RSH-CAM": {"method": {"name": "DD-RSH-CAM supercell at one k-point, with the atoms relaxed from where r²SCAN left them after a search in PBEsol, and corrected for its size, with r²SCAN's changes of energy in a larger supercell of 128 atoms", "program": "Our DFT code, after the semilocal runs in VASP 6.6.1, with our own scripts for the search, the relaxations and the size correction", "known_error": "As it's run here, against 31 measured levels of 4d and 5d metals on a site (21 in Si or Ge), this method was 0.17 eV off on average, or 13% of the gap (32% at worst), and mostly too high, where guessing mid-gap is 25% off. Any that it didn't find in the gap (6) count as at its edge. That passed our mark. It gave no value for 2 more. As it's run here, 20 levels of single donors were 0.15 eV from measured ones on average, or 50% of their mean depth, and mostly too deep. The tests of the method as it's run here weren't blind: the calculation, and our rules for which values count, were refined after results on those cases had been seen, though nothing was fitted to them. With an earlier build of VASP, no larger supercell and the atoms held, a blind test missed our pass mark on 17 donors, whose depths were 0.19 eV from measured ones on average (79% of the mean depth)."}, "values": {"host_band_gap_eV": 5.22, "stable_charges": [1, 0], "further_charges_may_be_stable": true, "transition_levels": [{"charges": "+1/0", "above_valence_band_eV": 4.91, "below_conduction_band_eV": 0.31}], "capture_of_a_carrier": {"charge_before": 0, "captures": "hole", "zero_phonon_line_eV": 4.91, "relaxation_energy_eV": 0.99, "mean_phonon_energy_meV": 68, "huang_rhys_factor": 14.5, "classical_barrier_to_nonradiative_capture_eV": 3.9, "emission_peak_if_radiative_eV": 3.92, "emission_width_at_300_K_eV": 0.66}}}}, "agreement": "The functionals r²SCAN, HSE06 and DD-RSH-CAM agree that this defect can turn positive (a donor level), and that it is stable at a charge of +1 and 0. A level counts here however deep it is, and needn't dope the crystal. Further charges may be stable in each. The one level that can be compared is (+1/0): HSE06 and DD-RSH-CAM put it 96% and 94% of the way up their gaps, and differ by 2% of the gap. Levels that aren't settled in r²SCAN are left out of this comparison, and may differ more. These results aren't independent: the hybrids start from r²SCAN's structures and spins, or from each other's, and try no other charge, and r²SCAN takes HSE06's band edges.", "formation_energy_from_the_elements_in_mid_gap": {"about": "The guest comes from its element at 0 K, and any atom that it replaces returns to its own, so no compound limits their chemical potentials. The Fermi level is in the middle of HSE06's gap, and each method has its own lowest charge there. The elements have r²SCAN's structures and magnetic orders in each method, but for weak moments and moves worth under 0.05 eV, and any change that r²SCAN found in a larger supercell is added in each. Unless it's noted otherwise, the r²SCAN and rev-vdW-DF2 values are VASP's, shifted by our DFT code's difference from it on single points in r²SCAN. The HSE06 value comes from the same code and supercells as its levels, with no dispersion forces. The rev-vdW-DF2 value comes from single points in VASP on r²SCAN's structures and spins, at each charge within 0.5 eV of the lowest in r²SCAN. HSE06's and rev-vdW-DF2's formation energies haven't been checked against measurements. HSE06's value rests on elemental Hf, and a hybrid is poorly suited to a metal with partly filled d bands.", "r²SCAN": {"program": "VASP, shifted towards our DFT code", "charge": 1, "energy_eV": 0.03}, "HSE06": {"program": "our DFT code", "charge": 1, "energy_eV": 0.13, "by_charge_with_fermi_level_at_valence_band_top_eV": {"+1": -2.14, "0": 2.24}}, "rev-vdW-DF2": {"program": "VASP, shifted towards our DFT code", "charge": 1, "energy_eV": 0.31}, "agreement": {"on_the_sign": "too near zero to tell", "spread_eV": 0.28, "spread_as_percent_of_the_mean_size": 179}}, "explaining_quantities": {"about": "These are for the first supercell, and the charges that came out stable, except those whose energy is only an estimate. Each functional relaxes from the last one's structure, and stops once it's predicted to gain under 8 meV more (16 in r²SCAN, after its first step), so distances may be a few hundredths of an Å off its own minimum, or still the last one's. One k-point can split bonds that should be equal, by as much as 6% for a soft centre in a narrow gap, and so a splitting of that size doesn't show a real distortion. A guest's move off its site may be false too. Orbitals are Kohn–Sham ones at the supercell's one k-point, which misses the band edges, and count from that functional's own valence-band top with no correction for the cell's charge, so they aren't transition levels. The nearest atoms needn't all be bonded.", "host_band_edges_on_r²SCAN's_structure_with_the_mean_potentials_aligned": {"r²SCAN": {"valence_band_top_eV": 0.0, "conduction_band_bottom_eV": 3.81}, "HSE06": {"valence_band_top_eV": -0.63, "conduction_band_bottom_eV": 3.9}}, "host_static_permittivity_in_r²SCAN_principal_values": [8.3, 8.3, 9.5], "r²SCAN": {"moments_and_shares": "within VASP's atomic spheres", "nearest_atoms_of_the_replaced_atom_Å": {"N": [1.86, 1.87, 1.92, 1.92]}, "by_charge": {"+1": {"no_atom_moved_in_this_functional": true, "nearest_atoms_Å": {"N": [1.99, 2.01, 2.05, 2.05]}, "guest_off_its_site_Å": 0.05, "largest_move_of_a_host_atom_Å": 0.16, "the_cell's_moment_μB": 0, "highest_filled_orbital": {"eV": -0.2, "percent_on_the_guest": 1}, "lowest_empty_orbital": {"eV": 4.56, "percent_on_the_guest": 5}}, "0": {"is_settled": false, "nearest_atoms_Å": {"N": [2.04, 2.05, 2.07, 2.08]}, "guest_off_its_site_Å": 0.12, "largest_move_of_a_host_atom_Å": 0.26, "percent_of_the_trapped_carrier_on_the_guest": 26}}}, "HSE06": {"moments_and_shares": "Hirshfeld's and Voronoi's, in our DFT code", "nearest_atoms_of_the_replaced_atom_Å": {"N": [1.86, 1.87, 1.92, 1.92]}, "by_charge": {"+1": {"nearest_atoms_Å": {"N": [2.0, 2.01, 2.05, 2.06]}, "guest_off_its_site_Å": 0.04, "largest_move_of_a_host_atom_Å": 0.15, "the_cell's_moment_μB": 0, "highest_filled_orbital": {"eV": -0.21, "percent_on_the_guest": 0}, "lowest_empty_orbital": {"eV": 5.35, "percent_on_the_guest": 3}}, "0": {"nearest_atoms_Å": {"N": [2.03, 2.05, 2.08, 2.08]}, "guest_off_its_site_Å": 0.13, "largest_move_of_a_host_atom_Å": 0.24, "the_cell's_moment_μB": 1, "moment_on_the_guest_μB": 0.24, "highest_filled_orbital": {"eV": 3.72, "percent_on_the_guest": 19}, "lowest_empty_orbital": {"eV": 5.33, "percent_on_the_guest": 7}}}}, "DD-RSH-CAM": {"moments_and_shares": "Hirshfeld's and Voronoi's, in our DFT code", "nearest_atoms_of_the_replaced_atom_Å": {"N": [1.86, 1.87, 1.92, 1.92]}, "by_charge": {"+1": {"nearest_atoms_Å": {"N": [2.01, 2.02, 2.06, 2.07]}, "guest_off_its_site_Å": 0.04, "largest_move_of_a_host_atom_Å": 0.16, "the_cell's_moment_μB": 0, "highest_filled_orbital": {"eV": -0.22, "percent_on_the_guest": 0}, "lowest_empty_orbital": {"eV": 6.12, "percent_on_the_guest": 3}}, "0": {"nearest_atoms_Å": {"N": [2.03, 2.05, 2.08, 2.08]}, "guest_off_its_site_Å": 0.13, "largest_move_of_a_host_atom_Å": 0.24, "the_cell's_moment_μB": 1, "moment_on_the_guest_μB": 0.23, "highest_filled_orbital": {"eV": 3.9, "percent_on_the_guest": 20}, "lowest_empty_orbital": {"eV": 6.14, "percent_on_the_guest": 5}}}}}, "structure": {"host": {"relaxed_in": "r²SCAN", "relaxed_by": "our DFT code", "cell": {"a": 10.17, "b": 6.315, "c": 7.464, "beta": 132.77}, "sites": [["In", "2a", 0, 0, 0], ["Al", "2a", 0.0872, 0, 0.6678], ["Al", "2a", 0.5008, 0, 0.0076], ["Al", "2a", 0.5767, 0, 0.6676], ["Al", "4b", 0.2497, 0.2528, 0.5039], ["Al", "4b", 0.3373, 0.2498, 0.1753], ["N", "2a", 0.2086, 0, 0.0022], ["N", "2a", 0.277, 0, 0.6695], ["N", "2a", 0.6919, 0, 0.0059], ["N", "2a", 0.7506, 0, 0.6437], ["N", "4b", 0.0273, 0.2674, 0.1858], ["N", "4b", 0.439, 0.2528, 0.5054]], "starting_structure": "an ordered model of a disordered alloy, made by putting other elements into a structure from the Materials Project or the Crystallography Open Database and relaxing it with the learned potential PET-OMat"}, "defect_in_r²SCAN": {"supercell_vectors_Å": [[-5.07, 6.315, 5.478], [5.07, 6.315, -5.478], [-5.1, 6.315, -5.481]], "the_16_nearest_atoms_from_the_guest_by_charge_Å": {"+1": [["N", -0.64, 0.1, -1.89], ["N", -0.71, 1.69, 0.81], ["N", -0.56, -1.72, 0.97], ["N", 2.05, 0.01, -0.01], ["N", -3.07, -0.03, 0.0], ["Al", -2.49, -1.64, 0.91], ["Al", -2.53, -0.01, -1.86], ["In", 0.1, 1.59, 2.75], ["Al", 2.59, -1.62, 0.9], ["Al", 0.05, 3.19, -0.02], ["Al", -2.6, 1.6, 0.91], ["Al", 0.04, 1.59, -2.79], ["Al", 2.65, -0.01, -1.85], ["Al", 0.05, -1.63, 2.8], ["Al", 0.05, -3.24, -0.01], ["Al", 2.7, 1.59, 0.9]], "0, not settled": [["N", -0.84, 1.75, 0.62], ["N", -0.61, -1.76, 0.86], ["N", -0.65, 0.1, -1.96], ["N", 2.07, -0.02, -0.14], ["In", 0.12, 1.44, 2.54], ["Al", 0.03, -1.58, 2.68], ["N", -3.11, -0.06, -0.11], ["Al", -2.51, -1.66, 0.81], ["Al", 2.58, -1.64, 0.79], ["Al", 0.01, 3.18, -0.14], ["Al", -2.53, -0.03, -1.95], ["Al", 2.67, 1.56, 0.81], ["Al", -2.67, 1.6, 0.79], ["Al", 0.04, -3.26, -0.11], ["Al", 0.02, 1.58, -2.88], ["Al", 2.64, -0.04, -1.95]]}}}, "notes": {"on all the methods": ["Charges from +1 to −1 were calculated, in a supercell of 64 atoms whose images lie 9.8 Å apart. There, at one mean-value k-point, away from Γ, VASP relaxed 84 defect structures with PBEsol, and then, with r²SCAN, the best at each charge that the defect held. A relaxation stops, often at its first step in the second functional, once it is predicted to gain under 4 meV more in the first or 8 meV in the second (16 after its first step), and that gain is counted. One that runs out of steps may have up to 50 meV left. The size correction (after Kumagai and Oba) uses a static permittivity of 8.3 to 9.5 by axis. Of the structures in PBEsol, 16 began from random distortions on the reported site, at charges of +1 and 0. Where PBEsol left other forms near the best there, the lowest few were relaxed in r²SCAN too. Last, one in PBEsol began from the best structure of a nearby charge. That stage found no clearly lower state that is counted. Each of three sites of Al had its own search through the charges. The numbers here are for the site Al4, on which the defect costs least in r²SCAN, to within 0.05 eV, at a charge of 0. Of the five sites that Al has, only three were calculated.", "The levels on the other sites are only for information, and are from r²SCAN's energies in the first supercell, counted from HSE06's valence-band top. On Al5 it costs 0.13 eV less in mid-gap, and has (+1/0) at 4.26 eV. On Al1 it costs 0.11 eV less in mid-gap, and has (+1/0) not settled. So a lower state on another site may have been missed.", "Only the nearest neighbours are listed, so longer bonds may be left out.", "An element's sites are numbered in the order in which the structure lists them.", "Every value leaves out spin–orbit coupling, which in r²SCAN hardly changes the host's gap. It is strong in the 5d shell of Hf, so any level or spin that involves that shell is less sure.", "The host was relaxed with its symmetry kept. On a coarser k-mesh that both codes took, VASP's gap with the supercell's PAW files differs from our DFT code's in HSE06 by −0.011 eV (−0.2%), and in DD-RSH-CAM by −0.041 eV (−0.8%). The conduction-band bottom is set by our DFT code's gap, so depths below it from VASP's cells would change by as much against VASP's own.", "DD-RSH-CAM's share of exact exchange comes from the electronic permittivity in r²SCAN, and wasn't made self-consistent. Fitted to the screening in the random-phase approximation on r²SCAN's bands, its inverse range is 1.43 Å⁻¹.", "The search can still miss a lower structure. In 91 settled defects of a random sample, twelve further random starting structures at each charge that they held lowered the least energy at some Fermi level by over 0.1 eV in 11, in r²SCAN's first supercell. The median of those falls was 0.4 eV (17% of the gap), and the largest 1.9 eV. Counting unstable charges too, 27 of 424 states fell by over 0.1 eV. This record's values include no such further random structures.", "To scale any error here, 0.1 eV is 2.2% of this crystal's gap in HSE06. The tests and other runs of ours that the methods' notes cite mostly used earlier builds of the programs."], "on r²SCAN": ["Aligned by the mean electrostatic potential, HSE06's valence-band top lies 0.63 eV below r²SCAN's, and its conduction-band bottom 0.09 eV above r²SCAN's, whose gap is 3.81 eV with the supercell's settings. Unless it is said below, a deep level stays put while those edges move, so its depth changes by that edge's shift.", "With r²SCAN, VASP also relaxed the states that are stable or nearly so in a larger supercell, of 128 atoms whose images lie 12.0 Å apart, and corrected them likewise. That changed their energies by +0.02 eV at +1 and +0.01 eV at 0 with the electron trapped. The results include those changes, while the structures and the relaxation that follows a capture are the first cell's. Any other charge takes the change of the nearest one that was repeated without a trapped carrier. Counting from the valence-band top, the first cell alone gave (+1/0) at 4.07 eV. Not all of that is settled.", "It isn't known whether the defect can turn negative.", "At a charge of +1, it has 4 N at 1.99 to 2.05 Å, where Al had 4 N at 1.86 to 1.92 Å. At a charge of 0 the defect has the localised electron. 26% of its orbital is on one Hf, with 20% on one In and 33% in all on three N nearby. The Hf's 5 bonds to N, of 1.99 to 3.07 Å, lengthen by between 0.00 and 0.08 Å.", "By these energies the crystal can't form from N₂ at 1000 K and 1 bar (−1.03 eV for N), so, of the growths that its competing phases allow, the one that needs the least of that gas is taken, whether or not it is the best. These energies put the crystal 45 meV per atom above its competing phases of other formulas, so it is taken as level with them, which narrows the chemical potentials' range or fixes them.", "The following capture's numbers are only for information, and aren't settled, since the energy of one of its two charges isn't. At a charge of 0 the defect can capture a hole from the valence-band top, which frees 4.05 eV. The atoms then move, by 2.8 amu^½ Å in mass-weighted distance, and give 1.01 eV to phonons, so the emission peaks at 3.05 eV. Of that relaxation, 0.23 eV is the correction for the cell's size, mostly for the ions' polarisation beyond it. The motion and its forces are only those within the cell. By the forces that set off that motion, the phonons' mean energy is 65 meV, and so the Huang–Rhys factor is 15. That makes the band 0.60 eV wide at half its height in the cold, and 0.65 eV at 300 K. The two states' parabolas cross 2.3 eV up, which is the classical barrier to capture without light. Any error in HSE06's gap passes into these energies.", "Where Hf has a partly filled d or f shell, its levels are less sure, since r²SCAN misplaces such a shell.", "At a charge of 0 the electron is loosely trapped. In our tests such ones came out up to 1.1 eV deeper than in HSE06, so that charge's energy and levels aren't settled.", "These numbers aren't settled, and are only for information. With the Fermi level at the valence-band top, the formation energy came out at 2.86 eV at a charge of 0. A localised carrier's energy is from an orbital of the distorted cell without it, and moves with its band edge from r²SCAN to HSE06. Counted from the valence-band top, the runs put the level (+1/0) at 4.05 eV.", "With the Fermi level less than 1.19 eV above the valence-band top its energy is below zero, so it would form until it had pushed the Fermi level back.", "HSE06 often makes so wide a gap too narrow, by a few tenths of an eV or, in the widest, by over 2 eV, so levels may lie further from one edge or both than is given, and one just inside the true gap may be missed. The edges' error also passes into the formation energies of charged states, and of those with a shallow or localised carrier.", "The chemical potentials rest on energies at 0 K in r²SCAN, by our DFT code, of the elements, the host and any competing phases, each relaxed within its symmetry and searched for lower magnetic states in small cells. Those phases were picked from lists of known and predicted crystals by earlier calculations and learned potentials' estimates, so one may have been missed. Unmeasured cells that seem to be only the host with a little of the guest weren't counted."], "on HSE06": ["Our DFT code then relaxed the perfect cell and four of the defect's structures in HSE06, on the same lattice. The perfect cell's atoms moved by up to 0.01 Å, which gained 0.01 eV, and the defect's structures were given the same moves beforehand. The valence-band top and the gap of 4.54 eV are HSE06's by our DFT code for the crystal's own cell, whose atoms were relaxed likewise, but on a k-mesh and with its symmetry kept. That widened the gap by 0.01 eV.", "At each structure's end our DFT code searched for a lower electronic state, with the net spin free. The atoms were held in that search, so it can miss a state that is lower only once they have moved. For the states that count it found none more than 0.03 eV lower.", "With r²SCAN, VASP also relaxed the states that are stable or nearly so in a larger supercell, of 128 atoms whose images lie 12.0 Å apart, and corrected them likewise. That changed their energies by +0.02 eV at +1 and +0.01 eV at 0. HSE06 wasn't run in that cell, and its energies at those charges are given the same changes. Any other charge takes the change of the nearest one that was repeated without a trapped carrier. Where its own electron is spread and not trapped, that state takes the change of the one without it.", "As the Fermi level rises through the gap, the defect's charge goes from +1 to 0. (+1/0) lies 4.38 eV above the valence-band top and 0.16 eV below the conduction-band bottom. No negative state was found to be stable in the gap (but no starting structure put a second electron into the first one's distortion).", "Counting from the valence-band top, the study from r²SCAN's energies, in HSE06's gap of 4.53 eV on r²SCAN's structure, has (+1/0) at 4.05 eV. That study's energy at a charge of 0 isn't plain r²SCAN's, whose self-interaction tends to spread a carrier. The trapped electron's energy is taken from its orbital, as calculated in the same structure without that carrier. Not all of that study's levels are settled.", "At a charge of +1, it has 4 N at 2.00 to 2.06 Å, where Al had 4 N at 1.86 to 1.92 Å. At a charge of 0, with one unpaired electron and 40% of the atoms' spin on one Hf and one In, it has 4 N at 2.03 to 2.08 Å, where Al had 4 N at 1.86 to 1.92 Å.", "The defect's own relaxation in HSE06 gained 0.00 eV at +1, 0.01 eV at 0 and 0.02 eV at −1. With self-interaction taken out, the study in r²SCAN traps an electron 0.48 eV from the conduction-band bottom, at a charge of 0. Methods can differ by half an eV or more on such a carrier, even on one structure.", "At a charge of 0 the defect can capture a hole from the valence-band top, which frees 4.38 eV. The atoms then move, by 2.7 amu^½ Å in mass-weighted distance, and give 0.98 eV to phonons, so the emission peaks at 3.41 eV. Of that relaxation, 0.23 eV is the correction for the cell's size, mostly for the ions' polarisation beyond it. The motion and its forces are only those within the cell. By the forces that set off that motion, the phonons' mean energy is 67 meV, and so the Huang–Rhys factor is 15. That makes the band 0.60 eV wide at half its height in the cold, and 0.65 eV at 300 K. The two states' parabolas cross 3.0 eV up, which is the classical barrier to capture without light. Any error in HSE06's gap passes into these energies. Stiff modes rule the phonons' mean energy, so the Huang–Rhys factor is a lower bound. This isn't the light of a transition within Hf's own d or f shells, which wasn't calculated. This hybrid's light, as it's calculated here, wasn't checked against measurement.", "Where Hf has a partly filled d or f shell, its levels are less sure, since its starting structures and spins come from semilocal functionals, and a hybrid too can misplace such a shell.", "HSE06 often makes so wide a gap too narrow, by a few tenths of an eV or, in the widest, by over 2 eV, so levels may lie further from one edge or both than is given, and one just inside the true gap may be missed."], "on DD-RSH-CAM": ["Our DFT code then relaxed the perfect cell and four of the defect's structures in DD-RSH-CAM, on the same lattice. The perfect cell's atoms moved by up to 0.01 Å, which gained 0.01 eV, and the defect's structures were given the same moves beforehand. The valence-band top and the gap of 5.22 eV are DD-RSH-CAM's by our DFT code for the crystal's own cell, whose atoms were relaxed likewise, but on a k-mesh and with its symmetry kept. That widened the gap by 0.01 eV. DD-RSH-CAM's share of exact exchange falls from 100% at short range to 22% at long range, which is the inverse of the crystal's electronic permittivity, and is half way between at 0.3 Å.", "At each structure's end our DFT code searched for a lower electronic state, with the net spin free. The atoms were held in that search, so it can miss a state that is lower only once they have moved. For the states that count it found none more than 0.03 eV lower.", "With r²SCAN, VASP also relaxed the states that are stable or nearly so in a larger supercell, of 128 atoms whose images lie 12.0 Å apart, and corrected them likewise. That changed their energies by +0.02 eV at +1 and +0.01 eV at 0. DD-RSH-CAM wasn't run in that cell, and its energies at those charges are given the same changes. Any other charge takes the change of the nearest one that was repeated without a trapped carrier. Where its own electron is spread and not trapped, that state takes the change of the one without it.", "As the Fermi level rises through the gap, the defect's charge goes from +1 to 0. (+1/0) lies 4.91 eV above the valence-band top and 0.31 eV below the conduction-band bottom. No negative state was found to be stable in the gap (but no starting structure put a second electron into the first one's distortion).", "Counting from the valence-band top, the study from r²SCAN's energies, in HSE06's gap of 4.5 eV, has (+1/0) at 4.05 eV. That puts (+1/0) 0.48 eV below HSE06's conduction-band bottom. That study's energy at a charge of 0 isn't plain r²SCAN's, whose self-interaction tends to spread a carrier. The trapped electron's energy is taken from its orbital, as calculated in the same structure without that carrier. Not all of that study's levels are settled.", "At a charge of +1, it has 4 N at 2.01 to 2.07 Å, where Al had 4 N at 1.86 to 1.92 Å. At a charge of 0, with one unpaired electron and 49% of the atoms' spin on one Hf, one In and one N, it has 4 N at 2.03 to 2.08 Å, where Al had 4 N at 1.86 to 1.92 Å.", "The defect's own relaxation in DD-RSH-CAM gained 0.01 eV at +1, 0.01 eV at 0 and 0.03 eV at −1. With self-interaction taken out, the study in r²SCAN traps an electron 0.48 eV from the conduction-band bottom, at a charge of 0. Methods can differ by half an eV or more on such a carrier, even on one structure.", "At a charge of 0 the defect can capture a hole from the valence-band top, which frees 4.91 eV. The atoms then move, by 2.7 amu^½ Å in mass-weighted distance, and give 0.99 eV to phonons, so the emission peaks at 3.92 eV. Of that relaxation, 0.23 eV is the correction for the cell's size, mostly for the ions' polarisation beyond it. The motion and its forces are only those within the cell. By the forces that set off that motion, the phonons' mean energy is 68 meV, and so the Huang–Rhys factor is 15. That makes the band 0.61 eV wide at half its height in the cold, and 0.66 eV at 300 K. The two states' parabolas cross 3.9 eV up, which is the classical barrier to capture without light. Any error in DD-RSH-CAM's gap passes into these energies. Stiff modes rule the phonons' mean energy, so the Huang–Rhys factor is a lower bound. This isn't the light of a transition within Hf's own d or f shells, which wasn't calculated. This hybrid's light, as it's calculated here, wasn't checked against measurement.", "Where Hf has a partly filled d or f shell, its levels are less sure, since its starting structures and spins come from semilocal functionals, and a hybrid too can misplace such a shell."]}, "run_times": ["HSE06 single point, with a search for lower states, in our DFT code, 2 runs (64 atoms): 74 to 89 s each on 8 vCPUs (AMD EPYC).", "HSE06 relaxation, with a search for lower states, in our DFT code, 5 runs (64 atoms): 68 to 677 s each on 8 vCPUs (AMD EPYC).", "HSE06 band edges of the host in our DFT code (16 atoms): 20 s on 16 vCPUs (AMD EPYC).", "HSE06 relaxation of the host's own cell in our DFT code (16 atoms): 82 s on 8 vCPUs (Intel Xeon).", "HSE06 band edges of the host in our DFT code (16 atoms): 69 s on 8 vCPUs (Intel Xeon).", "DD-RSH-CAM single point, with a search for lower states, in our DFT code, 2 runs (64 atoms): 108 to 201 s each on 8 vCPUs (AMD EPYC).", "DD-RSH-CAM relaxation, with a search for lower states, in our DFT code, 5 runs (64 atoms): 85 to 821 s each on 8 vCPUs (AMD EPYC, Intel Xeon).", "DD-RSH-CAM band edges of the host in our DFT code (16 atoms): 29 s on 16 vCPUs (AMD EPYC).", "DD-RSH-CAM relaxation of the host's own cell in our DFT code (16 atoms): 123 s on 8 vCPUs (Intel Xeon).", "DD-RSH-CAM band edges of the host in our DFT code (16 atoms): 55 s on 8 vCPUs (Intel Xeon).", "HSE06 single point of a reference in our DFT code, 2 runs (1 to 2 atoms): 12 to 78 s each on 8 vCPUs (AMD EPYC).", "r²SCAN single point, with a search for lower states, in our DFT code, 3 runs (64 atoms): 17 to 99 s each on 8 vCPUs (AMD EPYC, Intel Xeon).", "r²SCAN single point of a reference in our DFT code, 2 runs (1 to 2 atoms): 3 to 11 s each on 8 vCPUs (AMD EPYC)."]}